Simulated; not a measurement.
{"formula": "CsK2Cu2F7", "space_group": "I4/mmm", "property": "relaxed structure and formation energy", "method": {"name": "r²SCAN", "program": "dft", "known_error": "On oxides and halides in our tests, it missed measured formation enthalpies by 0.07 eV per atom and volumes by 1% on average. Its competing phases and elements may have used any of our builds. Put on one zero, their energies agreed within 0.13 meV per atom in nine of ten, but about one magnetic run in fifty ended in another state."}, "notes": ["A learned potential took the relaxation's first steps, and DFT finished it. No distortion of lower symmetry was looked for, except any that an order of spins or orbitals brings, so the crystal may be unstable against one.", "The hull is built from a list of measured and predicted phases of these elements, in the same method. Most of those were relaxed by a learned potential and then loosely by DFT, which in a few left the potential's cell as it was.", "In our tests the cohesive energies of 22 transition metals missed by 0.4 eV per atom on average, and a compound carries its elements' errors in proportion.", "The states at the Fermi level are averaged over about 0.1 eV.", "A label such as F1 counts that element's sites, in the structure's order.", "The formation energy is relative to bcc Cs, bcc K, fcc Cu and F₂ molecules.", "Our list of phases has no other structure of this formula, so none was compared.", "Without a U, r²SCAN can turn an insulating oxide or halide with moments into a metal.", "r²SCAN can give a metal moments that are too large, or that the real one lacks, and can choose the wrong order."], "caution": "Some of these results are doubtful; see the notes after them.", "values": {"formation_energy_eV_per_atom": -2.428, "energy_above_hull_meV_per_atom": 58, "cohesive_energy_eV_per_atom": 3.79, "band_gap_eV": 0.0, "states_at_fermi_level_per_eV_per_atom": 0.16, "unenhanced_sommerfeld_coefficient_mJ_per_K2_per_mol_of_atoms": 0.38, "density_g_per_cm3": 4.31, "volume_Å3_per_atom": 15.13, "magnetic_order": "antiferromagnetic", "kind_of_order_is_decided_in_this_method": true, "net_moment_μB_per_formula_unit": 0.0, "dimensions_of_bonding": 3, "is_polar": false, "nearest_neighbours_Å": {"Cu–F": 1.91, "K–F": 2.61, "Cs–F": 2.96}, "neighbours": {"Cs": "12 F (4 at 2.96 and 8 at 2.97 Å) [CsF₁₂ cuboctahedron]", "K": "9 F (1 at 2.61, 4 at 2.70 and 4 at 2.96 Å)", "Cu": "6 F (1 at 1.91, 1 at 2.04 and 4 at 2.09 Å) [CuF₆ octahedron]", "F1": "2 Cu at 2.04 Å (180° apart) and 4 Cs at 2.96 Å", "F2": "1 Cu at 1.91 Å and 5 K (1 at 2.61 and 4 at 2.96 Å)", "F3": "2 Cu at 2.09 Å (177° apart), 2 K at 2.70 Å and 2 Cs at 2.97 Å"}, "shortest_distances_of_other_pairs_Å": {"K–Cu": 3.45, "Cs–Cu": 3.59, "Cs–K": 3.81}, "lowest_mixture_of_other_formulas": [{"formula": "K3Cu2F7", "space_group": "Ccce", "share_of_atoms": 0.5, "formation_energy_eV_per_atom": -2.49, "structure_is_by_analogy": true}, {"formula": "Cs2CuF4", "space_group": "Cmce", "share_of_atoms": 0.292, "formation_energy_eV_per_atom": -2.546, "structure_is_by_analogy": true}, {"formula": "KCuF3", "space_group": "I4/mcm", "share_of_atoms": 0.208, "formation_energy_eV_per_atom": -2.39, "structure_is_from": "the Materials Project"}], "energy_above_that_mixture_meV_per_atom": 58}, "structure": {"cell": {"a": 4.184, "c": 20.748}, "sites": [["Cs", "2a", 0, 0, 0], ["K", "4e", 0, 0, 0.1837], ["Cu", "4e", 0, 0, 0.4017], ["F", "2b", 0, 0, 0.5], ["F", "4e", 0, 0, 0.3097], ["F", "8g", 0, 0.5, 0.1014]], "relaxed_in": "r²SCAN", "before_relaxation": {"source": "a calculated one from the Alexandria database", "space_group": "I4/mmm", "cell": {"a": 4.19, "c": 21.474}, "sites": [["Cs", "2a", 0, 0, 0], ["K", "4e", 0, 0, 0.1854], ["Cu", "4e", 0, 0, 0.4007], ["F", "2b", 0, 0, 0.5], ["F", "4e", 0, 0, 0.3081], ["F", "8g", 0, 0.5, 0.1019]]}}, "notes_on_the_results": {"notes": ["Through its 6 F, Cu shares corners with 5 Cu (Cu–F–Cu 177 to 180°). That count leaves out Cs and K.", "The Cu ions lie on a symmetry axis and, by a rough count from the net moment, may have their d level partly filled, and no run started from a Jahn–Teller distortion that alternates from ion to ion. So r²SCAN could have missed a gap that needs such a distortion, or an order of the orbitals or charges."]}, "run_times": {"relaxation_and_ground_state": ["The learned potential PET-MAD, first guess at the structure, which DFT may not use (12 atoms): 14 s on 4 vCPUs (Intel Xeon).", "r²SCAN single point, 8 runs: from 6 s (12 atoms, 100 k-points, light settings) to 27 s (24 atoms, 50 k-points, spin-polarised, light settings) on 4 vCPUs (Intel Xeon), summing to 2.1 min.", "r²SCAN single point, 7 runs (spin-polarised): from 8 s (24 atoms, 64 k-points, light settings) to 30 s (24 atoms, 288 k-points) on 16 vCPUs (Intel Xeon), summing to 1.9 min.", "r²SCAN relaxation, 3 runs (spin-polarised): from 13 s (12 atoms, 243 k-points, 6 steps) to 47 s (24 atoms, 135 k-points, 8 steps) on 16 vCPUs, summing to 76 s.", "r²SCAN single point with band energies (12 atoms, 576 k-points, bands at 119 k-points, spin-polarised): 39 s on 16 vCPUs (Intel Xeon).", "Together these used 70 vCPU-minutes."]}}